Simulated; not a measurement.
{"formula": "Sr2ScHfAs4", "space_group": "P2/m", "property": "optical response and colour of a metal", "method": {"name": "r²SCAN+rVV10", "program": "dft", "known_error": "In our tests on 21 metals, its reflectance near 633 nm missed the measured one by 4 percentage points in the median, but by 19 to 28 in copper, TiN and AuAl₂, and in an earlier test by 38 in VN."}, "notes": ["The spectrum is that of independent particles, without local fields or spin–orbit coupling. The free electrons' damping isn't calculated, but taken as 0.1 eV. The transitions between bands are smeared by 0.1 eV, and their lifetimes, which would smooth peaks and dips, are left out.", "A reflectance is a flat surface's at normal incidence, and the colour is that of its mirror reflection in daylight. They and ε are means over polarisations. The film is free-standing and has that mean ε, and the sunlight is AM1.5G. The sphere is far smaller than the wavelength, and a value for a range is a mean over photon energy.", "The lowest plasmon is taken as the first energy at which ε₁ rises through zero with an ε₂ under 2, or under 5 if that zero is sharp. The strongest peak of energy loss can lie far higher. Over 8 eV ε₁ often grazes zero, so the plasmon can be many eV wide, and another zero could have counted. Its energy hasn't been tested against measurement."], "structure": {"cell": {"a": 7.002, "b": 4.023, "c": 7.387, "beta": 108.23}, "sites": [["Sr", "1a", 0, 0, 0], ["Sr", "1e", 0.5, 0.5, 0], ["Sc", "1f", 0, 0.5, 0.5], ["Hf", "1g", 0.5, 0, 0.5], ["As", "2m", 0.2405, 0, 0.7095], ["As", "2n", 0.2669, 0.5, 0.2903]], "relaxed_in": "r²SCAN+rVV10", "starting_structure": "a calculated one from the Alexandria database"}, "values": {"unscreened_plasma_energy_of_free_electrons_eV": 2.91, "least_unscreened_plasma_energy_over_polarisations_eV": 2.23, "polarisation_of_plasmon_and_onset": "in the direction in which the crystal conducts best", "lowest_plasmon_eV": 15.22, "interband_onset_eV": null, "reflectance_percent": {"450 nm": 31, "550 nm": 37, "633 nm": 36, "650 nm": 36}, "permittivity_at_633_nm": {"ε1": 4.5, "ε2": 9.5}, "interband_ε2": {"0.5 eV": 15, "0.75 eV": 16, "1 eV": 7.5, "1.25 eV": 12, "1.5 eV": 11, "2 eV": 9.4, "3 eV": 5.5, "5 eV": 9.0}, "colour_CIELAB": {"L*": 67, "a*": -4, "b*": 7, "C*": 8}, "sunlight_absorbed_by_an_opaque_piece_percent": 62, "daylight_through_a_10_nm_film_percent": 42, "width_of_hyperbolic_range_eV": 0.0, "absorption_of_a_small_sphere_in_water_um2_per_um3": {"400 to 700 nm": 19, "700 to 1350 nm": 8.4}, "mean_interband_ε2_from_800_to_2500_nm": 12}, "ground_state": {"method": "r²SCAN+rVV10", "program": "dft", "energy_above_hull_meV_per_atom": 56, "magnetic_order": "none"}, "notes_on_the_results": {"notes": ["The free electrons' plasma energy is 2.91 eV (3.2 along b, 3.2 along a and 2.2 perpendicular to the ab plane). The plasmon is given for light polarised in the direction in which the crystal conducts best. That polarisation's ε₁ first rises through zero at 0.99 eV, but with an ε₂ of 9.8 that is too damped to count as a plasmon. The lowest zero that is sharp, or has little loss, is the plasmon at 15.22 eV.", "Up to 8 eV, the mean ε₂ of the transitions between bands has local peaks of 19 at 0.6 eV, 12 at 1.4 eV and 9.2 at 4.9 eV. For light polarised in the direction in which the crystal conducts best, the ε₂ of the transitions between bands is already over 1 at 0.3 eV, the lowest energy that is looked at, so no onset is given. A clear window, in which it stays under 1 just above the plasmon, is looked for only where the plasmon lies under 5 eV.", "At 633 nm, depending on the polarisation, the reflectance runs from 31 to 38%, a contrast of 7 points.", "Between 0.5 and 5 eV, a small sphere of it in water absorbs with its most prominent peak at 2.80 eV, where its cross-section for each volume is 25 μm² per μm³ and ε is 1.2 + 6.3i for the polarisation that absorbs most. By 5 eV that cross-section has risen further, to 44. The sphere's plasmon needs ε₁ near −3.5 and a small ε₂.", "From 5.75 eV to 6.70 eV, ε₁ is negative for one polarisation and positive for another, and that is the widest of several such stretches. But to count as hyperbolic it has to be larger in size than ε₂ in both, and no such range is 0.05 eV wide. Within that stretch it comes nearest at 5.89 eV, where ε is −1.1 + 7.4i along b and 1.2 + 8.0i nearly perpendicular to the ab plane."]}, "run_times": {"this_property": ["r²SCAN+rVV10 single point with independent-particle optics (8 atoms, 300 k-points, 150-point k-mesh for the optics, 135 bands, k·p interpolation between the k-points): 38 s on 16 vCPUs (AMD EPYC)."]}}